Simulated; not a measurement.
{"series": "Hf0.5Zr0.5O2 with 2n Y on cation sites and n anion vacancies, in a cell of 32 formula units, as a (111) film at 0% strain", "what_changes": "the number n", "about": "These values are gathered from the members' own records, and the series may have further members that aren't given here. A pair of members is compared in the methods that have both. The methods disagree on it if two put it in opposite orders, each by more than any stated margin, and it's otherwise too close to tell if one is within that margin. Signs are counted likewise. A percentage is null where the mean size is within the margin. Agreement between methods doesn't show that they're right.", "quantities": [{"quantity": "the monoclinic (P2₁/c) phase's energy over that of the polar phase in the film's named orientation, in meV per formula unit", "methods_and_checks": ["DFT, from structures that the learned potential PET-MAD proposed. Each semilocal functional has its own relaxations, and any other method is a single point on those of r²SCAN+rVV10. A film is a bulk cell, strained from its own composition's stress-free polar phase. This phase takes its lowest orientation on that plane in r²SCAN+rVV10, while the polar one that it's set against isn't turned. The other methods mostly keep that orientation, which needn't be their lowest. The nearest checks against measurements follow, for r²SCAN+rVV10. The tetragonal phase's energy over the monoclinic's at 0 K, against the heats of that change in hot HfO2 and ZrO2: 28% too high on 2 values (mark 30%); the change is 98% off. This missed our marks. Whether the dopants with which one lab found a high remanent polarisation (Y, La, Sr, Ba, Nd, Sm and Er) favour polar over monoclinic HfO2, at 6.25%, more than those with a low one (Al, Ga, In, Mg, Co and Ni): 42 of 42 pairs go the right way. This met our marks. The order within either group wasn't tested. Which way HfO2's phases move with more Y, Sr, Ba, Mg or Ce, against experiment: 5 of 6 go the right way. This met our marks. The wrong one is Mg's."], "members": [{"member": "n = 0 (Hf16Zr16O64)", "note": "Its own record lists a doubt. The cell that is listed as the monoclinic phase is strongly distorted, and lies 31% of the way to the tetragonal phase.", "r²SCAN": 26.6, "PBEsol": 36.9, "LDA": 59.2, "HSE06": 13.2}, {"member": "n = 1 (Hf15Zr15Y2O63)", "note": "Its own record lists a doubt. The cell that is listed as the monoclinic phase is strongly distorted, and lies 42% of the way to the tetragonal phase. In LDA, the monoclinic phase relaxed to a structure nearer to the tetragonal phase.", "r²SCAN": 26.5, "PBEsol": 34.6, "HSE06": 16.1}, {"member": "n = 2 (Hf14Zr14Y4O62)", "note": "Its own record lists a doubt. The cell that is listed as the monoclinic phase is strongly distorted, and lies 27% of the way to the polar phase.", "r²SCAN": 79.5, "PBEsol": 75.8, "LDA": 82.9, "HSE06": 88.8}]}, {"quantity": "the tetragonal (P4₂/nmc) phase's energy over that of the polar phase in the film's named orientation, in meV per formula unit", "methods_and_checks": ["DFT, from structures that the learned potential PET-MAD proposed. Each semilocal functional has its own relaxations, and any other method is a single point on those of r²SCAN+rVV10. A film is a bulk cell, strained from its own composition's stress-free polar phase. This phase takes its lowest orientation on that plane in r²SCAN+rVV10, while the polar one that it's set against isn't turned. The other methods mostly keep that orientation, which needn't be their lowest. The nearest checks against measurements follow, for r²SCAN+rVV10. The tetragonal phase's energy over the monoclinic's at 0 K, against the heats of that change in hot HfO2 and ZrO2: 28% too high on 2 values (mark 30%); the change is 98% off. This missed our marks. Whether the dopants with which one lab found a high remanent polarisation (Y, La, Sr, Ba, Nd, Sm and Er) favour polar over monoclinic HfO2, at 6.25%, more than those with a low one (Al, Ga, In, Mg, Co and Ni): 42 of 42 pairs go the right way. This met our marks. The order within either group wasn't tested. Which way HfO2's phases move with more Y, Sr, Ba, Mg or Ce, against experiment: 5 of 6 go the right way. This met our marks. The wrong one is Mg's."], "members": [{"member": "n = 0 (Hf16Zr16O64)", "r²SCAN+rVV10": 54.5, "r²SCAN": 56.8, "PBEsol": 51.3, "LDA": 40.9, "HSE06": 54.7}, {"member": "n = 1 (Hf15Zr15Y2O63)", "r²SCAN+rVV10": 21.4, "r²SCAN": 26.3, "PBEsol": 20.1, "LDA": 5.2, "HSE06": 24.3}, {"member": "n = 2 (Hf14Zr14Y4O62)", "note": "Its own record lists a doubt. The cell that is listed as tetragonal is so only on average. It has distorted with the cell's own period, and only 29% of the Hf and Zr that could have eight bonds keep them. An undistorted tetragonal phase would lie higher.", "r²SCAN": -15.2, "PBEsol": -19.9, "LDA": -32.0, "HSE06": -15.8}]}, {"quantity": "the best-oriented polar phase's energy over that of the polar phase in the film's named orientation, in meV per formula unit", "methods_and_checks": ["DFT, from structures that the learned potential PET-MAD proposed. Each semilocal functional has its own relaxations, and any other method is a single point on those of r²SCAN+rVV10. A film is a bulk cell, strained from its own composition's stress-free polar phase. This phase takes its lowest orientation on that plane in r²SCAN+rVV10, while the polar one that it's set against isn't turned. The other methods mostly keep that orientation, which needn't be their lowest. The nearest checks against measurements follow, for r²SCAN+rVV10. The tetragonal phase's energy over the monoclinic's at 0 K, against the heats of that change in hot HfO2 and ZrO2: 28% too high on 2 values (mark 30%); the change is 98% off. This missed our marks. Whether the dopants with which one lab found a high remanent polarisation (Y, La, Sr, Ba, Nd, Sm and Er) favour polar over monoclinic HfO2, at 6.25%, more than those with a low one (Al, Ga, In, Mg, Co and Ni): 42 of 42 pairs go the right way. This met our marks. The order within either group wasn't tested. Which way HfO2's phases move with more Y, Sr, Ba, Mg or Ce, against experiment: 5 of 6 go the right way. This met our marks. The wrong one is Mg's."], "members": [{"member": "n = 0 (Hf16Zr16O64)", "r²SCAN+rVV10": 0.0, "r²SCAN": 0.0, "PBEsol": 0.0, "LDA": 0.0, "HSE06": 0.0}, {"member": "n = 1 (Hf15Zr15Y2O63)", "r²SCAN+rVV10": 0.0, "r²SCAN": 0.0, "PBEsol": 0.0, "LDA": 0.0, "HSE06": 0.0}, {"member": "n = 2 (Hf14Zr14Y4O62)", "r²SCAN+rVV10": 0.0, "r²SCAN": 0.0, "PBEsol": 0.0, "LDA": 0.0, "HSE06": 0.0}], "agreement": {"margin": 2.0, "all methods": {"on_each_member's_sign": {"agree": 0, "disagree": 0, "too_close_to_tell": 3}, "on_each_pair's_order": {"agree": 0, "disagree": 0, "too_close_to_tell": 3}}, "r²SCAN against r²SCAN+rVV10": {"on_each_member's_sign": {"agree": 0, "disagree": 0, "too_close_to_tell": 3}, "on_each_pair's_order": {"agree": 0, "disagree": 0, "too_close_to_tell": 3}, "mean_difference": 0.0, "mean_absolute_difference_as_percent_of_the_mean_size": null, "mean_absolute_difference_in_changes_between_members_as_percent_of_their_mean_size": null}, "PBEsol against r²SCAN+rVV10": {"on_each_member's_sign": {"agree": 0, "disagree": 0, "too_close_to_tell": 3}, "on_each_pair's_order": {"agree": 0, "disagree": 0, "too_close_to_tell": 3}, "mean_difference": 0.0, "mean_absolute_difference_as_percent_of_the_mean_size": null, "mean_absolute_difference_in_changes_between_members_as_percent_of_their_mean_size": null}, "LDA against r²SCAN+rVV10": {"on_each_member's_sign": {"agree": 0, "disagree": 0, "too_close_to_tell": 3}, "on_each_pair's_order": {"agree": 0, "disagree": 0, "too_close_to_tell": 3}, "mean_difference": 0.0, "mean_absolute_difference_as_percent_of_the_mean_size": null, "mean_absolute_difference_in_changes_between_members_as_percent_of_their_mean_size": null}, "HSE06 against r²SCAN+rVV10": {"on_each_member's_sign": {"agree": 0, "disagree": 0, "too_close_to_tell": 3}, "on_each_pair's_order": {"agree": 0, "disagree": 0, "too_close_to_tell": 3}, "mean_difference": 0.0, "mean_absolute_difference_as_percent_of_the_mean_size": null, "mean_absolute_difference_in_changes_between_members_as_percent_of_their_mean_size": null}}}, {"quantity": "the polar phase's gap, in eV", "methods_and_checks": ["DFT, from structures that the learned potential PET-MAD proposed. Each semilocal functional has its own relaxations, and any other method is a single point on those of r²SCAN+rVV10. A film is a bulk cell, strained from its own composition's stress-free polar phase. The gap counts a defect's level. The nearest checks against measurements follow. The HSE06 gap, against a film of Hf0.5Zr0.5O2: 6% too high on 1 value (mark 10%). This met our marks."], "members": [{"member": "n = 0 (Hf16Zr16O64)", "r²SCAN+rVV10": 4.58, "r²SCAN": 4.58, "PBEsol": 4.03, "LDA": 4.06, "HSE06": 5.72}, {"member": "n = 1 (Hf15Zr15Y2O63)", "r²SCAN+rVV10": 3.79, "r²SCAN": 3.86, "PBEsol": 3.39, "LDA": 3.35, "HSE06": 4.9}, {"member": "n = 2 (Hf14Zr14Y4O62)", "r²SCAN+rVV10": 4.18, "r²SCAN": 4.22, "PBEsol": 3.75, "LDA": 3.74, "HSE06": 5.31}], "agreement": {"margin": 0.03, "all methods": {"on_each_member's_sign": {"agree": 3, "disagree": 0}, "on_each_pair's_order": {"agree": 3, "disagree": 0}}, "r²SCAN against r²SCAN+rVV10": {"on_each_member's_sign": {"agree": 3, "disagree": 0}, "on_each_pair's_order": {"agree": 3, "disagree": 0}, "mean_difference": 0.0367, "mean_absolute_difference_as_percent_of_the_mean_size": 0.9, "mean_absolute_difference_in_changes_between_members_as_percent_of_their_mean_size": 8.9}, "PBEsol against r²SCAN+rVV10": {"on_each_member's_sign": {"agree": 3, "disagree": 0}, "on_each_pair's_order": {"agree": 3, "disagree": 0}, "mean_difference": -0.46, "mean_absolute_difference_as_percent_of_the_mean_size": 11.0, "mean_absolute_difference_in_changes_between_members_as_percent_of_their_mean_size": 19.0}, "LDA against r²SCAN+rVV10": {"on_each_member's_sign": {"agree": 3, "disagree": 0}, "on_each_pair's_order": {"agree": 3, "disagree": 0}, "mean_difference": -0.467, "mean_absolute_difference_as_percent_of_the_mean_size": 11.2, "mean_absolute_difference_in_changes_between_members_as_percent_of_their_mean_size": 10.1}, "HSE06 against r²SCAN+rVV10": {"on_each_member's_sign": {"agree": 3, "disagree": 0}, "on_each_pair's_order": {"agree": 3, "disagree": 0}, "mean_difference": 1.13, "mean_absolute_difference_as_percent_of_the_mean_size": 26.9, "mean_absolute_difference_in_changes_between_members_as_percent_of_their_mean_size": 3.8}}}, {"quantity": "the barrier to uniform reversal by the tetragonal structure, in meV per formula unit", "methods_and_checks": ["DFT, from structures that the learned potential PET-MAD proposed. Each semilocal functional has its own relaxations, and any other method is a single point on those of r²SCAN+rVV10. A film is a bulk cell, strained from its own composition's stress-free polar phase. A barrier is its top over the starting state, so it leaves out the larger climb from any lower structure on the way. Barriers have no measured values. The nearest checks against measurements follow, for r²SCAN+rVV10. The steepest slope of a uniform reversal's energy against its polarisation, on the route where it's least, against the coercive fields along c of (111) HfO2 films with Ce, Y or Zr: 7.7 times as large on 5 values (mark 50%). This missed our marks. Films switch by nuclei and moving walls."], "members": [{"member": "n = 0 (Hf16Zr16O64)", "r²SCAN+rVV10": 62.6, "r²SCAN": 61.4, "PBEsol": 59.5, "LDA": 57.6, "HSE06": 60.0}, {"member": "n = 1 (Hf15Zr15Y2O63)", "r²SCAN+rVV10": 48.5, "r²SCAN": 48.3, "PBEsol": 45.9, "LDA": 42.4, "HSE06": 46.9}, {"member": "n = 2 (Hf14Zr14Y4O62)", "note": "No value, as the reversed state relaxed to a structure nearer to the tetragonal phase."}], "agreement": {"margin": 2.0, "all methods": {"on_each_member's_sign": {"agree": 2, "disagree": 0}, "on_each_pair's_order": {"agree": 1, "disagree": 0}}, "r²SCAN against r²SCAN+rVV10": {"on_each_member's_sign": {"agree": 2, "disagree": 0}, "on_each_pair's_order": {"agree": 1, "disagree": 0}, "mean_difference": -0.7, "mean_absolute_difference_as_percent_of_the_mean_size": 1.3, "mean_absolute_difference_in_changes_between_members_as_percent_of_their_mean_size": 7.1}, "PBEsol against r²SCAN+rVV10": {"on_each_member's_sign": {"agree": 2, "disagree": 0}, "on_each_pair's_order": {"agree": 1, "disagree": 0}, "mean_difference": -2.85, "mean_absolute_difference_as_percent_of_the_mean_size": 5.1, "mean_absolute_difference_in_changes_between_members_as_percent_of_their_mean_size": 3.5}, "LDA against r²SCAN+rVV10": {"on_each_member's_sign": {"agree": 2, "disagree": 0}, "on_each_pair's_order": {"agree": 1, "disagree": 0}, "mean_difference": -5.55, "mean_absolute_difference_as_percent_of_the_mean_size": 10.0, "mean_absolute_difference_in_changes_between_members_as_percent_of_their_mean_size": 7.8}, "HSE06 against r²SCAN+rVV10": {"on_each_member's_sign": {"agree": 2, "disagree": 0}, "on_each_pair's_order": {"agree": 1, "disagree": 0}, "mean_difference": -2.1, "mean_absolute_difference_as_percent_of_the_mean_size": 3.8, "mean_absolute_difference_in_changes_between_members_as_percent_of_their_mean_size": 7.1}}}, {"quantity": "the barrier to uniform reversal across the cation planes, in meV per formula unit", "methods_and_checks": ["DFT, from structures that the learned potential PET-MAD proposed. Each semilocal functional has its own relaxations, and any other method is a single point on those of r²SCAN+rVV10. A film is a bulk cell, strained from its own composition's stress-free polar phase. A barrier is its top over the starting state, so it leaves out the larger climb from any lower structure on the way. Barriers have no measured values. The nearest checks against measurements follow, for r²SCAN+rVV10. The steepest slope of a uniform reversal's energy against its polarisation, on the route where it's least, against the coercive fields along c of (111) HfO2 films with Ce, Y or Zr: 7.7 times as large on 5 values (mark 50%). This missed our marks. Films switch by nuclei and moving walls."], "members": [{"member": "n = 0 (Hf16Zr16O64)", "r²SCAN+rVV10": 151.6, "r²SCAN": 164.3, "PBEsol": 155.5, "LDA": 154.0, "HSE06": 182.9}, {"member": "n = 1 (Hf15Zr15Y2O63)", "r²SCAN+rVV10": 148.6, "r²SCAN": 159.2, "PBEsol": 150.0, "LDA": 149.5, "HSE06": 176.4}, {"member": "n = 2 (Hf14Zr14Y4O62)", "note": "Its own record lists a doubt. In LDA, the reversed state of the route across the cation planes relaxed to a structure nearer to the tetragonal phase.", "r²SCAN+rVV10": 171.1, "r²SCAN": 178.6, "PBEsol": 167.5, "HSE06": 194.6}], "agreement": {"margin": 2.0, "all methods": {"on_each_member's_sign": {"agree": 3, "disagree": 0}, "on_each_pair's_order": {"agree": 3, "disagree": 0}}, "r²SCAN against r²SCAN+rVV10": {"on_each_member's_sign": {"agree": 3, "disagree": 0}, "on_each_pair's_order": {"agree": 3, "disagree": 0}, "mean_difference": 10.3, "mean_absolute_difference_as_percent_of_the_mean_size": 6.5, "mean_absolute_difference_in_changes_between_members_as_percent_of_their_mean_size": 23.1}, "PBEsol against r²SCAN+rVV10": {"on_each_member's_sign": {"agree": 3, "disagree": 0}, "on_each_pair's_order": {"agree": 3, "disagree": 0}, "mean_difference": 0.567, "mean_absolute_difference_as_percent_of_the_mean_size": 1.9, "mean_absolute_difference_in_changes_between_members_as_percent_of_their_mean_size": 33.3}, "HSE06 against r²SCAN+rVV10": {"on_each_member's_sign": {"agree": 3, "disagree": 0}, "on_each_pair's_order": {"agree": 3, "disagree": 0}, "mean_difference": 27.5, "mean_absolute_difference_as_percent_of_the_mean_size": 17.5, "mean_absolute_difference_in_changes_between_members_as_percent_of_their_mean_size": 34.7}, "LDA against r²SCAN+rVV10": {"on_each_member's_sign": {"agree": 2, "disagree": 0}, "on_each_pair's_order": {"agree": 1, "disagree": 0}, "mean_difference": 1.65, "mean_absolute_difference_as_percent_of_the_mean_size": 1.1, "mean_absolute_difference_in_changes_between_members_as_percent_of_their_mean_size": 50.0}}}, {"quantity": "the barrier on the lowest free path found, in meV per formula unit", "methods_and_checks": ["DFT, from structures that the learned potential PET-MAD proposed. Each semilocal functional has its own relaxations, and any other method is a single point on those of r²SCAN+rVV10. A film is a bulk cell, strained from its own composition's stress-free polar phase. A barrier is its top over the starting state, so it leaves out the larger climb from any lower structure on the way. On a free path the rows of atoms needn't reverse in step, so its barrier depends on the cell's size. The main method is r²SCAN+rVV10. The other methods have only the saddle that is highest in the main one. Barriers have no measured values. The nearest checks against measurements follow, for r²SCAN+rVV10. The steepest slope of a uniform reversal's energy against its polarisation, on the route where it's least, against the coercive fields along c of (111) HfO2 films with Ce, Y or Zr: 7.7 times as large on 5 values (mark 50%). This missed our marks. Films switch by nuclei and moving walls."], "members": [{"member": "n = 0 (Hf16Zr16O64)", "r²SCAN+rVV10": 57.8, "r²SCAN": 62.1, "PBEsol": 57.2, "LDA": 57.0}, {"member": "n = 1 (Hf15Zr15Y2O63)", "r²SCAN+rVV10": 41.9, "r²SCAN": 41.4, "PBEsol": 39.5, "LDA": 36.2, "HSE06": 40.1}, {"member": "n = 2 (Hf14Zr14Y4O62)", "note": "Not every route had a reversed state to search towards.", "r²SCAN+rVV10": 62.7, "r²SCAN": 65.4, "PBEsol": 61.3, "LDA": 62.6, "HSE06": 71.5}]}, {"quantity": "the polarisation that reverses by the tetragonal structure, in μC/cm²", "methods_and_checks": ["DFT, from structures that the learned potential PET-MAD proposed. Each semilocal functional has its own relaxations, and any other method is a single point on those of r²SCAN+rVV10. A film is a bulk cell, strained from its own composition's stress-free polar phase. The nearest checks against measurements follow, for r²SCAN+rVV10. The polarisation by the tetragonal route, against spontaneous ones inferred from Y-doped HfO2 films: 12% off on 3 values (mark 20%). This met our marks. That polarisation, against √3 times the remanent one of (111) HfO2 films with Ce, Y or Zr: 2.1 times as large on 5 values (mark 20%); the changes are 46% off; 2 of 2 go the right way. This missed our marks. A remanent value counts only the part of a film that is polar and switches."], "members": [{"member": "n = 0 (Hf16Zr16O64)", "r²SCAN+rVV10": 53.8, "r²SCAN": 52.0, "PBEsol": 54.5, "LDA": 56.6}, {"member": "n = 1 (Hf15Zr15Y2O63)", "r²SCAN+rVV10": 48.8, "r²SCAN": 47.1, "PBEsol": 49.4, "LDA": 51.3}, {"member": "n = 2 (Hf14Zr14Y4O62)", "note": "No value, as the reversed state relaxed to a structure nearer to the tetragonal phase."}], "agreement": {"margin": 0.3, "all methods": {"on_each_member's_sign": {"agree": 2, "disagree": 0}, "on_each_pair's_order": {"agree": 1, "disagree": 0}}, "r²SCAN against r²SCAN+rVV10": {"on_each_member's_sign": {"agree": 2, "disagree": 0}, "on_each_pair's_order": {"agree": 1, "disagree": 0}, "mean_difference": -1.75, "mean_absolute_difference_as_percent_of_the_mean_size": 3.4, "mean_absolute_difference_in_changes_between_members_as_percent_of_their_mean_size": 2.0}, "PBEsol against r²SCAN+rVV10": {"on_each_member's_sign": {"agree": 2, "disagree": 0}, "on_each_pair's_order": {"agree": 1, "disagree": 0}, "mean_difference": 0.65, "mean_absolute_difference_as_percent_of_the_mean_size": 1.3, "mean_absolute_difference_in_changes_between_members_as_percent_of_their_mean_size": 2.0}, "LDA against r²SCAN+rVV10": {"on_each_member's_sign": {"agree": 2, "disagree": 0}, "on_each_pair's_order": {"agree": 1, "disagree": 0}, "mean_difference": 2.65, "mean_absolute_difference_as_percent_of_the_mean_size": 5.2, "mean_absolute_difference_in_changes_between_members_as_percent_of_their_mean_size": 6.0}}}, {"quantity": "the polarisation that reverses across the cation planes, in μC/cm²", "methods_and_checks": ["DFT, from structures that the learned potential PET-MAD proposed. Each semilocal functional has its own relaxations, and any other method is a single point on those of r²SCAN+rVV10. A film is a bulk cell, strained from its own composition's stress-free polar phase. The nearest checks against measurements follow, for r²SCAN+rVV10. The polarisation by the tetragonal route, against spontaneous ones inferred from Y-doped HfO2 films: 12% off on 3 values (mark 20%). This met our marks. That polarisation, against √3 times the remanent one of (111) HfO2 films with Ce, Y or Zr: 2.1 times as large on 5 values (mark 20%); the changes are 46% off; 2 of 2 go the right way. This missed our marks. A remanent value counts only the part of a film that is polar and switches."], "members": [{"member": "n = 0 (Hf16Zr16O64)", "r²SCAN+rVV10": 67.3, "r²SCAN": 68.5, "PBEsol": 66.9, "LDA": 66.8}, {"member": "n = 1 (Hf15Zr15Y2O63)", "r²SCAN+rVV10": 66.5, "r²SCAN": 67.7, "PBEsol": 66.4, "LDA": 66.4}, {"member": "n = 2 (Hf14Zr14Y4O62)", "note": "Its own record lists a doubt. In LDA, the reversed state of the route across the cation planes relaxed to a structure nearer to the tetragonal phase.", "r²SCAN+rVV10": 70.7, "r²SCAN": 71.0, "PBEsol": 70.6}], "agreement": {"margin": 0.3, "all methods": {"on_each_member's_sign": {"agree": 3, "disagree": 0}, "on_each_pair's_order": {"agree": 3, "disagree": 0}}, "r²SCAN against r²SCAN+rVV10": {"on_each_member's_sign": {"agree": 3, "disagree": 0}, "on_each_pair's_order": {"agree": 3, "disagree": 0}, "mean_difference": 0.9, "mean_absolute_difference_as_percent_of_the_mean_size": 1.3, "mean_absolute_difference_in_changes_between_members_as_percent_of_their_mean_size": 21.4}, "PBEsol against r²SCAN+rVV10": {"on_each_member's_sign": {"agree": 3, "disagree": 0}, "on_each_pair's_order": {"agree": 3, "disagree": 0}, "mean_difference": -0.2, "mean_absolute_difference_as_percent_of_the_mean_size": 0.3, "mean_absolute_difference_in_changes_between_members_as_percent_of_their_mean_size": 7.1}, "LDA against r²SCAN+rVV10": {"on_each_member's_sign": {"agree": 2, "disagree": 0}, "on_each_pair's_order": {"agree": 1, "disagree": 0}, "mean_difference": -0.3, "mean_absolute_difference_as_percent_of_the_mean_size": 0.4, "mean_absolute_difference_in_changes_between_members_as_percent_of_their_mean_size": 50.0}}}]}